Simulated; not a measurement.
{"series": "the step H in the O vacancy + H on a nearby anion → the vacancy + H₂, in a cell of charge +2, at the O vacancy of β-Ga₂O₃ in a stack of amorphous SiO₂ on β-Ga₂O₃(-201), by its depth at interface 1, β-Ga₂O₃(-201) under amorphous SiO₂", "what_changes": "its depth, and with it the local bonds and strain, which differ from site to site", "about": "These values are gathered from the members' own records, and the series may have further members that aren't given here. A pair of members is compared in the methods that have both. The methods disagree on it if two put it in opposite orders, each by more than any stated margin, and it's otherwise too close to tell if one is within that margin. Signs are counted likewise. A percentage is null where the mean size is within the margin. Agreement between methods doesn't show that they're right.", "quantities": [{"quantity": "the barrier from the start, in eV", "methods_and_checks": ["Plane-wave PAW DFT, with waves that fade out about a cutoff of 510 eV and end at 561, the one k-point (¼, ¼, ¼) and 0.01 eV of Gaussian smearing. A learned potential proposed each route, and r²SCAN and HSE06 each relaxed its ends and its elastic band, unless a member's note says otherwise. The other hybrids are single points on HSE06's path, and the other functionals on r²SCAN's. Each member has its own lowest route, so the partner atoms can differ, as well as what the series changes. A route has a start and an end. Each is this route's own local minimum, with the reactants or the products side by side, and their lowest form can lie well under it. Against 10 measured activation energies of H₂'s reaction with dangling bonds and of the H's loss, with zero-point terms, HSE06 was 0.35 eV off on average (16% of their size). That missed our marks, but beat predicting no change between like cases. The others' mean misses were: HISS 0.36 eV (17%), r²SCAN 0.39 eV (18%). At the Si and Ge of a channel, its barriers counted from H₂ in the gas were on average 0.33 eV too low (21%), and its energies to free an H atom 0.48 eV too high (18%). Some of the measured barriers count from H₂ dissolved in the oxide, which could move that first error by 0.1 eV (6%) either way. Those are all in Si, SiGe, SiC or SiO₂, and no other material's, passivant's or step's energy was checked. On amorphous SiO₂ on β-Ga₂O₃(-201): In HSE06 the clean stack has filled states on O up to 0.4 eV over the crystal's valence edge, which can take a hole from a defect."], "members": [{"member": "at a depth of 1.0 Å (O145, which was bonded to three Ga)", "HSE06": 2.45, "HISS": 2.66, "r²SCAN": 2.32}, {"member": "at a depth of 1.7 Å (O132, which was bonded to three Ga)", "note": "In r²SCAN another route's start, with the reactants placed otherwise, lies 0.31 eV under this one's, so the barrier from there is that much higher.", "HSE06": 1.13, "HISS": 1.14, "r²SCAN": 1.07}, {"member": "at a depth of 2.9 Å (O102, which was bonded to four Ga)", "note": "The two paths differ in whether Ga47–H250 changes, so some of the functionals' spread may come from that.", "HISS": 0.66, "r²SCAN": 0.54}, {"member": "at a depth of 6.1 Å (O66, which was bonded to four Ga)", "HSE06": 1.14, "HISS": 1.25, "r²SCAN": 1.06}]}, {"quantity": "the reverse barrier, in eV", "methods_and_checks": ["Plane-wave PAW DFT, with waves that fade out about a cutoff of 510 eV and end at 561, the one k-point (¼, ¼, ¼) and 0.01 eV of Gaussian smearing. A learned potential proposed each route, and r²SCAN and HSE06 each relaxed its ends and its elastic band, unless a member's note says otherwise. The other hybrids are single points on HSE06's path, and the other functionals on r²SCAN's. Each member has its own lowest route, so the partner atoms can differ, as well as what the series changes. A route has a start and an end. Each is this route's own local minimum, with the reactants or the products side by side, and their lowest form can lie well under it. Against 10 measured activation energies of H₂'s reaction with dangling bonds and of the H's loss, with zero-point terms, HSE06 was 0.35 eV off on average (16% of their size). That missed our marks, but beat predicting no change between like cases. The others' mean misses were: HISS 0.36 eV (17%), r²SCAN 0.39 eV (18%). At the Si and Ge of a channel, its barriers counted from H₂ in the gas were on average 0.33 eV too low (21%), and its energies to free an H atom 0.48 eV too high (18%). Some of the measured barriers count from H₂ dissolved in the oxide, which could move that first error by 0.1 eV (6%) either way. Those are all in Si, SiGe, SiC or SiO₂, and no other material's, passivant's or step's energy was checked. On amorphous SiO₂ on β-Ga₂O₃(-201): In HSE06 the clean stack has filled states on O up to 0.4 eV over the crystal's valence edge, which can take a hole from a defect."], "members": [{"member": "at a depth of 1.0 Å (O145, which was bonded to three Ga)", "HSE06": 0.1, "HISS": 0.16, "r²SCAN": 0.06}, {"member": "at a depth of 1.7 Å (O132, which was bonded to three Ga)", "note": "In r²SCAN another route's start, with the reactants placed otherwise, lies 0.31 eV under this one's, so the barrier from there is that much higher."}, {"member": "at a depth of 2.9 Å (O102, which was bonded to four Ga)", "note": "The two paths differ in whether Ga47–H250 changes, so some of the functionals' spread may come from that.", "HSE06": 0.36, "HISS": 0.46, "r²SCAN": 0.34}, {"member": "at a depth of 6.1 Å (O66, which was bonded to four Ga)", "HSE06": 0.47, "HISS": 0.54, "r²SCAN": 0.48}]}, {"quantity": "the reaction energy, in eV", "methods_and_checks": ["Plane-wave PAW DFT, with waves that fade out about a cutoff of 510 eV and end at 561, the one k-point (¼, ¼, ¼) and 0.01 eV of Gaussian smearing. A learned potential proposed each route, and r²SCAN and HSE06 each relaxed its ends and its elastic band, unless a member's note says otherwise. The other hybrids are single points on HSE06's path, and the other functionals on r²SCAN's. Each member has its own lowest route, so the partner atoms can differ, as well as what the series changes. A route has a start and an end. Each is this route's own local minimum, with the reactants or the products side by side, and their lowest form can lie well under it. Against 10 measured activation energies of H₂'s reaction with dangling bonds and of the H's loss, with zero-point terms, HSE06 was 0.35 eV off on average (16% of their size). That missed our marks, but beat predicting no change between like cases. The others' mean misses were: HISS 0.36 eV (17%), r²SCAN 0.39 eV (18%). At the Si and Ge of a channel, its barriers counted from H₂ in the gas were on average 0.33 eV too low (21%), and its energies to free an H atom 0.48 eV too high (18%). Some of the measured barriers count from H₂ dissolved in the oxide, which could move that first error by 0.1 eV (6%) either way. Those are all in Si, SiGe, SiC or SiO₂, and no other material's, passivant's or step's energy was checked. On amorphous SiO₂ on β-Ga₂O₃(-201): In HSE06 the clean stack has filled states on O up to 0.4 eV over the crystal's valence edge, which can take a hole from a defect."], "members": [{"member": "at a depth of 1.0 Å (O145, which was bonded to three Ga)", "HSE06": 2.35, "HISS": 2.5, "r²SCAN": 2.26}, {"member": "at a depth of 1.7 Å (O132, which was bonded to three Ga)", "note": "In r²SCAN another route's start, with the reactants placed otherwise, lies 0.31 eV under this one's, so the barrier from there is that much higher.", "HSE06": 0.5, "HISS": 0.52, "r²SCAN": 0.44}, {"member": "at a depth of 2.9 Å (O102, which was bonded to four Ga)", "note": "The two paths differ in whether Ga47–H250 changes, so some of the functionals' spread may come from that.", "HSE06": 0.27, "HISS": 0.21, "r²SCAN": 0.21}, {"member": "at a depth of 6.1 Å (O66, which was bonded to four Ga)", "HSE06": 0.67, "HISS": 0.71, "r²SCAN": 0.58}], "agreement": {"margin": 0.05, "all methods": {"on_each_member's_sign": {"agree": 4, "disagree": 0}, "on_each_pair's_order": {"agree": 6, "disagree": 0}}, "HISS against HSE06": {"on_each_member's_sign": {"agree": 4, "disagree": 0}, "on_each_pair's_order": {"agree": 6, "disagree": 0}, "mean_difference": 0.0375, "mean_absolute_difference_as_percent_of_the_mean_size": 7.1, "mean_absolute_difference_in_changes_between_members_as_percent_of_their_mean_size": 10.1}, "r²SCAN against HSE06": {"on_each_member's_sign": {"agree": 4, "disagree": 0}, "on_each_pair's_order": {"agree": 6, "disagree": 0}, "mean_difference": -0.075, "mean_absolute_difference_as_percent_of_the_mean_size": 7.9, "mean_absolute_difference_in_changes_between_members_as_percent_of_their_mean_size": 1.9}}}]}